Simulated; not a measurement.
{"formula": "Y6In2N", "space_group": "Fm-3m", "property": "magnetic moments under pressure", "method": {"name": "r²SCAN, from cells of slightly less and more volume with the shape and atoms relaxed, at 0 K", "program": "dft", "known_error": "In our tests of r²SCAN on three strongly magnetic metals, the net moment's fall with pressure was within 12% of the measured one in two of them, but three times too small in YFe₂, and in 29 crystals whose d ln m/d ln V was 1 or more, another meta-GGA found no magnetic order in half, and typically differed by a factor of two in the rest."}, "caution": "The crystal's structure or ground state is in some doubt; see the notes after the results.", "values": {"log_moment_slope_with_log_volume": 10.4, "hydrostatic_bulk_modulus_GPa": 61.7}, "structure": {"cell": {"a": 9.72}, "sites": [["Y", "24e", 0.244, 0, 0], ["In", "8c", 0.25, 0.25, 0.25], ["N", "4a", 0, 0, 0]], "relaxed_in": "r²SCAN", "starting_structure": "a calculated one from the Alexandria database"}, "ground_state": {"method": "r²SCAN", "program": "dft", "energy_above_hull_meV_per_atom": 61, "magnetic_order": "ferromagnetic", "kind_of_order_is_decided_in_this_method": false}, "notes_on_the_results": {"notes": ["With 2% less and more volume (steps of 0.02 in ln V), and the shape and atoms relaxed, in the same magnetic order, the pressure changes by +1.28 and −1.19 GPa, which is a bulk modulus of 61.7 GPa.", "The integral of the spin density's size, which is 0.08 μB per atom, changes by −22.62% when squeezed and by +19.08% when stretched, so d ln m/d ln V is 10.42. The net moment changes by −0.155 and +0.130 μB per formula unit.", "The remaining notes are on the crystal's structure and ground state.", "The magnetic order is undecided, since a rougher run with opposed spins, which are slight within the atomic spheres, ended near or below parallel spins and wasn't followed up. DFT often gives a metal weak moments that the real one lacks, so this one's may not be real."]}, "run_times": {"this_property": ["r²SCAN relaxation in a fixed cell, 3 runs (9 atoms, 7×7×7 k-mesh, spin-polarised, 3 steps): 14 to 15 s each on 16 vCPUs (AMD EPYC), summing to 44 s."]}}